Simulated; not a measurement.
{"formula": "Y2O3", "space_group": "Ia-3", "property": "relaxed structure and ground state", "method": {"name": "r²SCAN", "program": "ABINIT 10.8.3", "in_general": "The crystal is relaxed with density functional theory in ABINIT, a plane-wave PAW code, using r²SCAN, a meta-GGA functional, with spin. DFT starts from a learned potential's guess (PET-MAD or PET-OMat) where that lies near the starting structure, and from the starting structure too where the guess goes far. A few collinear magnetic orders are tried wherever a moment survives, and the relaxation keeps the starting symmetry unless such an order lowers it. All this is at 0 K, for perfectly ordered crystals, without zero-point energy, spin–orbit coupling, a Hubbard U or long-range dispersion forces. ABINIT's PAW files are the JTH set, which was made with PBE.", "caveats": ["With this program's PAW files, the formation energies of some oxides, nitrides and fluorides lay 0.04 to 0.07 eV per atom from another program's in tests."]}, "structure": {"cell": {"a": 10.606}, "sites": [["Y", "8a", 0, 0, 0], ["Y", "24d", 0.2826, 0, 0.25], ["O", "48e", 0.0983, 0.1407, 0.6299]], "relaxed_in": "r²SCAN", "starting_structure": "a measured one from the Crystallography Open Database", "before_relaxation": {"space_group": "Ia-3", "cell": {"a": 10.604}, "sites": [["Y", "8a", 0, 0, 0], ["Y", "24d", 0.2824, 0, 0.25], ["O", "48e", 0.0985, 0.1405, 0.6306]]}}, "values": {"volume_Å3_per_atom": 14.91, "density_g_per_cm3": 5.03, "formation_energy_eV_per_atom": -3.876, "band_gap_eV": 4.68, "least_direct_gap_eV": 4.71, "magnetic_order": "none"}, "measured": ["Measured at 295 K: a = 10.604 Å (Ferreira et al., Journal of Synchrotron Radiation, 2005; COD 1513300). The relaxed volume is 0.1% larger. In the measured cell, the relaxed fractional coordinates put every atom within 0.01 Å of its measured place."], "notes_on_the_results": {"notes": ["Relaxed Y₂O₃: space group Ia-3, 40 atoms in the primitive cell, 14.91 Å³ per atom, 5.03 g/cm³", "Neighbours: Y1 has 6 O at 2.28 Å [YO₆ octahedron, angles 80 to 100°]. Y2 has 6 O (2 at 2.25, 2 at 2.27 and 2 at 2.33 Å). O has 4 Y at 2.25 to 2.33 Å. The shortest Y–Y distance is 3.51 Å.", "Formation energy: −3.876 eV per atom, from hcp Y (space group P6_3/mmc, ferromagnetic in r²SCAN, unlike the real metal; the moments lower it by about 40 meV per atom) and O₂ molecules.", "Magnetism: no moments survive from a start with parallel spins.", "Band gap (r²SCAN): 4.68 eV, indirect, from a point near k = (0.53, 0, 0) to Γ. The least direct gap is 4.71 eV, at Γ. Here k is in the reciprocal axes of the conventional cell."]}, "run_times": {"this_calculation": ["The learned potential PET-MAD, first guess at the structure, which DFT may not use (40 atoms): 13 s on 4 vCPUs (AMD EPYC).", "ABINIT, r²SCAN single point, 2 runs (40 atoms): 12 min (32 k-points) and 13 min (2×2×2 k-mesh, spin-polarised, light settings) on 16 vCPUs (AMD EPYC).", "The learned potential PET-OMat, finite-difference Hessian to precondition DFT's relaxation (40 atoms): 10 s on 4 vCPUs (Intel Xeon).", "ABINIT, r²SCAN relaxation (40 atoms, 2×2×2 k-mesh, 2 steps): 18 min on 16 vCPUs (AMD EPYC).", "ABINIT, r²SCAN single point with band energies (40 atoms, 3×3×3 k-mesh, bands at 38 k-points): 16 min on 16 vCPUs (AMD EPYC).", "Together these used 16 vCPU-hours."]}}